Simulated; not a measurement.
{"formula": "Sr2TeS", "space_group": "R-3m", "property": "Seebeck coefficient against doping and temperature", "of": {"carriers": "electrons"}, "method": {"name": "Boltzmann equation at a constant relaxation time, on r²SCAN's bands with spin–orbit coupling and without rVV10", "program": "The DFT code and BoltzTraP2 26.3.1", "known_error": "In our only tests with gaps over 1 eV in r²SCAN, on three oxides and TiCoSb, whose gaps reach 2.2 eV, it fell short of all 14 measured coefficients, typically by a third."}, "notes": ["BoltzTraP2 interpolated the bands from 227 k-points that symmetry leaves distinct, and misses further points near the edges by about 1 meV.", "Each mass is that of one parabolic band with as many electrons and the same conductivity or Seebeck coefficient.", "The values without an axis are for grains of all orientations side by side.", "While one sign of carrier conducts, the coefficient depends on how the relaxation time changes with energy, and not on its length. The second set of values has scattering in proportion to the density of states, which in doped crystals missed measurements by more, nearly always falling short, and sometimes had the wrong sign.", "The highest power factor is sought among the dopings of 10¹⁷ to 10²¹ per cm³ that give the coefficient the carriers' own sign, and leave the Fermi level within 0.5 eV of the gap.", "Doping only moves the Fermi level in the static crystal's bands, which is crude at 10²¹ per cm³. Phonon drag and polarons are left out, and whether the crystal can be so doped or so heated isn't calculated.", "The remaining notes are on the crystal's structure and ground state.", "The gap in r²SCAN+rVV10 is typically 20 to 30% too narrow, by our tests.", "With spin–orbit coupling a gap in r²SCAN+rVV10 is usually too narrow, so it needn't be nearer the real one than the gap without."], "caution": "Some of these results are doubtful; see the notes after them.", "structure": {"cell": {"a": 4.47, "c": 22.08}, "sites": [["Sr", "6c", 0, 0, 0.2421], ["Te", "3a", 0, 0, 0], ["S", "3b", 0, 0, 0.5]], "relaxed_in": "r²SCAN+rVV10", "starting_structure": "a calculated one from the Alexandria database"}, "values": {"net_doping_per_cm3": [1e+18, 1e+19, 1e+20, 1e+21], "seebeck_coefficient_microvolt_per_K": {"300 K": [-491, -296, -122, -31], "600 K": [-582, -384, -195, -60], "900 K": [-635, -437, -244, -88]}, "seebeck_coefficient_with_scattering_by_density_of_states_microvolt_per_K": {"300 K": [-442, -249, -88, -17], "600 K": [-533, -336, -153, -35], "900 K": [-586, -388, -198, -54]}, "seebeck_coefficient_by_axis_microvolt_per_K": {"a": {"300 K": [-491, -296, -122, -30], "600 K": [-581, -384, -195, -60], "900 K": [-634, -437, -244, -87]}, "c": {"300 K": [-492, -296, -122, -31], "600 K": [-582, -385, -196, -62], "900 K": [-636, -438, -245, -89]}}, "conductivity_over_relaxation_time_1e18_per_ohm_m_s": {"300 K": [0.071, 0.71, 7.0, 62], "600 K": [0.069, 0.69, 6.8, 62], "900 K": [0.067, 0.67, 6.6, 61]}, "conductivity_over_relaxation_time_by_axis_1e18_per_ohm_m_s": {"a": {"300 K": [0.072, 0.72, 7.1, 63], "600 K": [0.07, 0.7, 6.9, 62], "900 K": [0.068, 0.68, 6.7, 62]}, "c": {"300 K": [0.069, 0.69, 6.8, 62], "600 K": [0.067, 0.67, 6.6, 61], "900 K": [0.065, 0.65, 6.5, 61]}}, "undoped_seebeck_coefficient_microvolt_per_K": {"900 K": -435}, "undoped_seebeck_coefficient_with_scattering_by_density_of_states_microvolt_per_K": {"900 K": -144}, "undoped_seebeck_coefficient_by_axis_microvolt_per_K": {"a": {"900 K": -295}, "c": {"900 K": -829}}, "undoped_conductivity_over_relaxation_time_1e18_per_ohm_m_s": {"900 K": 9.8e-05}, "undoped_conductivity_over_relaxation_time_by_axis_1e18_per_ohm_m_s": {"a": {"900 K": 0.00011}, "c": {"900 K": 7.7e-05}}, "undoped_carriers_of_each_sign_per_cm3": {"900 K": 1000000000000000.0}, "fermi_level_above_the_conduction_band_bottom_eV": {"300 K": [-0.08, -0.02, 0.07, 0.35], "600 K": [-0.22, -0.1, 0.04, 0.34], "900 K": [-0.38, -0.2, 0.0, 0.33]}, "conductivity_mass_in_electron_masses": {"300 K": [0.4, 0.4, 0.4, 0.45], "600 K": [0.41, 0.41, 0.41, 0.45], "900 K": [0.42, 0.42, 0.43, 0.46]}, "seebeck_mass_in_electron_masses": {"300 K": [0.98, 0.98, 0.99, 1.0], "600 K": [0.99, 0.99, 0.99, 1.0], "900 K": [1.0, 1.0, 1.0, 1.0]}, "highest_power_factor_over_relaxation_time_1e10_W_per_m_K2_s": {"300 K": 10, "600 K": 28, "900 K": 51}, "doping_at_that_power_factor_per_cm3": {"300 K": 9e+19, "600 K": 2e+20, "900 K": 4e+20}, "seebeck_coefficient_at_that_power_factor_microvolt_per_K": {"300 K": -131, "600 K": -135, "900 K": -136}, "gap_of_these_bands_eV": 1.79}, "ground_state": {"method": "r²SCAN+rVV10", "program": "dft", "energy_above_hull_meV_per_atom": 42, "magnetic_order": "none"}, "notes_on_the_results": {"notes": ["The bands have a gap of 1.79 eV, against a gap of 2.03 eV without spin–orbit coupling.", "Within 0.3 eV of their bottom, the conduction bands have minima at the zone-boundary point k = (0, 0.5, 1) (3 valleys). Here k is in the reciprocal axes of the conventional cell. Valleys with a barrier of under 15 meV between them count as one.", "The undoped values hang on the gap, and the coefficient above all on the assumption that electrons and holes have the same relaxation time. At 900 K they hold only for a perfect crystal, since a real one's defects can outnumber so few carriers. At 900 K the coefficient can be tens of μV/K off, since the sums count no state over 18 kT from the Fermi level. At 300 and 600 K the gap is too wide for the sums to give them."]}, "run_times": {"this_property": ["r²SCAN single point, 2 runs (4 atoms): 5 s (75 k-points) and 6 s (338 k-points) on 4 vCPUs (AMD EPYC).", "r²SCAN single point with band energies, 2 runs (4 atoms, 75 k-points): 5 s (bands at 8 k-points) and 6 s (bands at 69 k-points) on 4 vCPUs (AMD EPYC).", "r²SCAN+SOC single point with band energies (4 atoms, 75 k-points, bands at 42 k-points): 13 s on 4 vCPUs (Intel Xeon).", "r²SCAN+SOC single point with band energies, 2 runs (4 atoms, 75 k-points): 12 s (bands at 128 k-points) and 14 s (bands at 97 k-points) on 16 vCPUs (Intel Xeon).", "BoltzTraP2, band interpolation and Boltzmann transport (4 atoms, 4 bands, 227 irreducible k-points): 4 s on 4 vCPUs (AMD EPYC).", "BoltzTraP2, band interpolation and search for valleys (4 atoms, 4 bands, 227 irreducible k-points): 3 s on 4 vCPUs (AMD EPYC).", "Together these used 9.7 vCPU-minutes."]}}